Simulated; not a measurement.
{"formula": "Nb6WMo5", "space_group": "Immm", "property": "relaxed structure and formation energy", "method": {"name": "r²SCAN", "program": "dft", "known_error": "On alloys and other crystals with few anions or none in our tests, it missed measured formation enthalpies by 0.05 eV per atom and volumes by 1.5% on average. Its competing phases and elements may have used any of our builds. Put on one zero, their energies agreed within 0.13 meV per atom in nine of ten, but about one magnetic run in fifty ended in another state."}, "notes": ["A learned potential took the relaxation's first steps, and DFT finished it. No distortion of lower symmetry was looked for, except any that an order of spins or orbitals brings, so the crystal may be unstable against one.", "The values with spin–orbit coupling rest on a further run, with no atom moved. All the others leave it out.", "The hull is built from a list of measured and predicted phases of these elements, in the same method. Most of those were relaxed by a learned potential and then loosely by DFT, which in a few left the potential's cell as it was.", "In our tests the cohesive energies of 22 transition metals missed by 0.4 eV per atom on average, and a compound carries its elements' errors in proportion.", "The states at the Fermi level are averaged over about 0.1 eV.", "A label such as Nb1 counts that element's sites, in the structure's order.", "The formation energy is relative to bcc Nb, bcc W and bcc Mo.", "Our list of phases has no other structure of this formula, so none was compared."], "values": {"formation_energy_eV_per_atom": -0.114, "energy_above_hull_meV_per_atom": 7, "cohesive_energy_eV_per_atom": 6.34, "band_gap_eV": 0.0, "states_at_fermi_level_per_eV_per_atom": 0.56, "unenhanced_sommerfeld_coefficient_mJ_per_K2_per_mol_of_atoms": 1.32, "density_g_per_cm3": 10.12, "volume_Å3_per_atom": 16.7, "magnetic_order": "none", "formation_energy_with_spin_orbit_eV_per_atom": -0.112, "band_gap_with_spin_orbit_eV": 0.0, "states_at_fermi_level_with_spin_orbit_per_eV_per_atom": 0.55, "dimensions_of_bonding": 3, "is_polar": false, "nearest_neighbours_Å": {"Nb–Mo": 2.78, "Nb–W": 2.79}, "neighbours": {"Nb1": "6 Mo (2 at 2.78 and 4 at 2.79 Å), 2 W at 2.79 Å and 6 Nb (1 at 3.21, 4 at 3.22 and 1 at 3.23 Å)", "Nb2": "7 Mo (1 at 2.78 and 6 at 2.79 Å), 1 W at 2.79 Å and 6 Nb (2 at 3.21 and 4 at 3.22 Å)", "W": "8 Nb at 2.79 Å and 6 Mo (4 at 3.21 and 2 at 3.22 Å)", "Mo1": "8 Nb at 2.79 Å, 2 W at 3.22 Å and 4 Mo at 3.22 Å", "Mo2": "8 Nb (2 at 2.78 and 6 at 2.79 Å), 2 W at 3.21 Å and 4 Mo (2 at 3.22 and 2 at 3.23 Å)", "Mo3": "8 Nb (2 at 2.78 and 6 at 2.79 Å) and 6 Mo (4 at 3.22 and 2 at 3.23 Å)"}, "lowest_mixture_of_other_formulas": [{"formula": "Nb5Mo4", "space_group": "P-3m1", "share_of_atoms": 0.682, "formation_energy_eV_per_atom": -0.125, "structure_is_by_analogy": true}, {"formula": "Nb3W2Mo3", "space_group": "Immm", "share_of_atoms": 0.303, "formation_energy_eV_per_atom": -0.117, "structure_is_by_analogy": true}, {"formula": "NbW", "space_group": "Fd-3m", "share_of_atoms": 0.015, "formation_energy_eV_per_atom": -0.058, "structure_is_from": "OQMD"}], "energy_above_that_mixture_meV_per_atom": 7}, "structure": {"cell": {"a": 4.555, "b": 6.439, "c": 13.663}, "sites": [["Nb", "4g", 0, 0.2508, 0], ["Nb", "8l", 0, 0.2496, 0.333], ["W", "2b", 0, 0.5, 0.5], ["Mo", "2c", 0.5, 0.5, 0], ["Mo", "4i", 0, 0, 0.166], ["Mo", "4j", 0.5, 0, 0.3331]], "relaxed_in": "r²SCAN", "before_relaxation": {"source": "a calculated one from the Alexandria database", "space_group": "Immm", "cell": {"a": 4.583, "b": 6.458, "c": 13.712}, "sites": [["Nb", "4g", 0, 0.2507, 0], ["Nb", "8l", 0, 0.2497, 0.3331], ["W", "2b", 0, 0.5, 0.5], ["Mo", "2c", 0.5, 0.5, 0], ["Mo", "4i", 0, 0, 0.1661], ["Mo", "4j", 0.5, 0, 0.3331]]}}, "notes_on_the_results": {"notes": ["The relaxed crystal is itself among the listed phases, one from Alexandria.", "No lower state came from starting with parallel spins."]}, "run_times": {"relaxation_and_ground_state": ["The learned potential PET-MAD, first guess at the structure, which DFT may not use (12 atoms): 9 s on 4 vCPUs (Intel Xeon).", "r²SCAN single point, 4 runs (12 atoms): from 14 s (160 k-points, light settings) to 25 s (160 k-points, spin-polarised, light settings) on 4 vCPUs (AMD EPYC), summing to 75 s.", "r²SCAN single point (12 atoms, 480 k-points): 14 s on 16 vCPUs (AMD EPYC).", "r²SCAN relaxation, 2 runs (12 atoms): 14 s (192 k-points, 5 steps) and 18 s (480 k-points, 4 steps) on 16 vCPUs (AMD EPYC).", "r²SCAN single point with band energies (12 atoms, 240 k-points, bands at 194 k-points): 17 s on 16 vCPUs (AMD EPYC).", "r²SCAN single point with density of states (12 atoms, 135 k-points, 1,080-point k-mesh for the density of states): 12 s on 16 vCPUs (AMD EPYC).", "r²SCAN+SOC single point with density of states (12 atoms, 135 k-points, 1,080-point k-mesh for the density of states): 38 s on 16 vCPUs (AMD EPYC).", "Together these used 36 vCPU-minutes."]}}